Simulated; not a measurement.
{"formula": "As2Te2Se", "space_group": "R-3m", "property": "effective masses", "method": {"name": "r²SCAN+rVV10 without spin–orbit coupling or phonons, as the bare bands' conductivity masses, averaged over each edge's carriers at 300 K", "program": "The DFT code and BoltzTraP2 26.3.1", "known_error": "In our tests against HSE06 with spin–orbit coupling, r²SCAN's mean masses were 8% off for the electrons of 12 semiconductors and 13% off for the holes of nine, which were mostly too light."}, "notes": ["A carrier's mass is the harmonic mean over directions.", "The distance to the next band is the least at one k-point, among the states within 0.1 eV of the edge.", "Spin–orbit coupling on its heavy atoms can change the masses markedly.", "Coordinates of k are in the reciprocal axes of the conventional cell.", "The remaining notes are on the crystal's structure and ground state.", "Without spin–orbit coupling, a narrow gap in r²SCAN+rVV10 of a compound of Sb, Te, Hg or Tl can be too wide as well as too narrow.", "With spin–orbit coupling a gap in r²SCAN+rVV10 is usually too narrow, so it needn't be nearer the real one than the gap without."], "structure": {"cell": {"a": 3.954, "c": 29.546}, "sites": [["As", "6c", 0, 0, 0.3898], ["Te", "6c", 0, 0, 0.2221], ["Se", "3a", 0, 0, 0]], "relaxed_in": "r²SCAN+rVV10", "starting_structure": "a calculated one, made by putting other elements into a structure from the Materials Project or the Crystallography Open Database and relaxing it with the learned potential PET-OMat"}, "values": {"electron_mass_mₑ": 0.13, "electron_masses_by_direction_mₑ": {"in the ab plane": 0.098, "along c": 0.34}, "electron_density_of_states_mass_mₑ": 0.19, "effective_density_of_conduction_states_at_300_K_per_cm3": 2e+18, "conduction_bottom_at": "Γ", "distance_to_the_next_conduction_band_eV": 0.24, "hole_mass_mₑ": 0.32, "hole_masses_by_direction_mₑ": {"in the ab plane": 0.32, "along c": 0.33}, "hole_density_of_states_mass_mₑ": 1.3, "effective_density_of_valence_states_at_300_K_per_cm3": 3.9e+19, "valence_top_at": "near k = (0, 0.18, 1.4)", "distance_to_the_next_valence_band_eV": 0.41}, "ground_state": {"method": "r²SCAN+rVV10", "program": "dft", "energy_above_hull_meV_per_atom": 1, "magnetic_order": "none"}, "run_times": {"this_property": ["r²SCAN+rVV10 single point with band energies, 2 runs (5 atoms, 200 k-points): 5 s (bands at 1 k-point) and 6 s (bands at 49 k-points) on 4 vCPUs (AMD EPYC).", "r²SCAN+rVV10 single point with band energies, 5 runs (5 atoms, 200 k-points): from 6 s (bands at 261 k-points) to 11 s (bands at 320 k-points) on 16 vCPUs, summing to 38 s.", "BoltzTraP2, band interpolation and Boltzmann transport (5 atoms, 5 bands, 816 irreducible k-points): 44 s on 4 vCPUs (AMD EPYC).", "Together these used 14 vCPU-minutes."]}}